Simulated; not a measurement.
{"formula": "BaCa2LaAu4", "space_group": "R-3m", "property": "plasma frequency and Fermi velocity", "method": {"name": "r²SCAN", "program": "The DFT code and BoltzTraP2 26.3.1", "known_error": "In our tests on 28 metals, its plasma frequencies missed the measured ones by 13% in the median and were mostly too high, most of all in the magnets Fe and FeSn, at 1.7 and 2.6 times the measured."}, "notes": ["BoltzTraP2 interpolated the bands from 132 irreducible k-points. The sums over the Fermi surface are at 300 K, without spin–orbit coupling. The plasma frequency is Drude's, unscreened. All electrons are taken to have one mean free path λ, which isn't calculated. Correlations that make electrons heavier are left out."], "values": {"plasma_frequency_eV": 3.82, "rms_fermi_velocity_1e5_m_per_s": 5.28, "resistivity_times_mean_free_path_1e-16_ohm_m2": 18.8, "lowest_plasma_frequency_eV": 2.77, "highest_plasma_frequency_eV": 4.25, "resistivity_times_mean_free_path_along_best_axis_1e-16_ohm_m2": 15.4, "resistivity_times_mean_free_path_along_worst_axis_1e-16_ohm_m2": 34.1}, "structure": {"cell": {"a": 5.156, "c": 28.354}, "sites": [["Ba", "3a", 0, 0, 0], ["Ca", "6c", 0, 0, 0.2439], ["La", "3b", 0, 0, 0.5], ["Au", "6c", 0, 0, 0.124], ["Au", "6c", 0, 0, 0.3925]], "relaxed_in": "r²SCAN", "starting_structure": "a calculated one from the Alexandria database"}, "ground_state": {"method": "r²SCAN", "program": "dft", "energy_above_hull_meV_per_atom": 51, "magnetic_order": "none"}, "notes_on_the_results": {"notes": ["The plasma frequency is 4.25 eV in the ab plane and 2.77 along c, with a root mean square of 3.82. On their own k-mesh, these sums have 0.55 states per eV and atom at the Fermi level.", "The resistivity times λ is 15.4 × 10⁻¹⁶ Ω m² in the ab plane and 34.1 along c, with a harmonic mean of 18.8."]}, "run_times": {"this_property": ["r²SCAN single point with band energies (8 atoms, 256 k-points, bands at 48 k-points): 20 s on 4 vCPUs (AMD EPYC).", "r²SCAN single point with band energies, 2 runs (8 atoms, 256 k-points): 11 s (bands at 132 k-points) and 17 s (bands at 320 k-points) on 16 vCPUs (AMD EPYC).", "BoltzTraP2, band interpolation and Boltzmann transport, 2 runs (8 atoms, 5 bands): 3 s (48 irreducible k-points) and 3 s (132 irreducible k-points) on 4 vCPUs (AMD EPYC).", "Together these used 9.2 vCPU-minutes."]}}